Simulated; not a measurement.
{"material": "amorphous Nb₀.₈Zr₀.₂O₂.₄ on GaN", "family": "amorphous insulators on GaN and silicon carbide", "design": {"channel": "GaN", "host": "Nb", "guest": "Zr", "share": 0.2, "nitrogen": 0}, "what": "one periodic stack of amorphous Nb₀.₈Zr₀.₂O₂.₄ and GaN(0001), with two interfaces", "formula": "Ga120Nb24Zr6H18N120O81", "method": "Quenched from the melt with the learned potential PET-MAD, and partly relaxed in r²SCAN with the channel's inner planes held. The barriers use this stack's line-up, HSE06 edges for the channel, and dielectric-dependent PBE0 edges for the vibrating glass. The channel is two mirrored halves, whose backs are capped with hydrogen and face each other across a gap.", "check_against_measurements": {"summary": "Barriers for holes were compared with 18 photoemission values from three groups, mostly of simple oxides on GaN. A change of insulator within one group's values was 0.63 eV off, against 1.03 eV for predicting no change, but among the metal oxides alone it was hardly better than predicting no change. Barriers for electrons failed the same check (1.6 eV off, no better than no change), and oxynitrides, the interface's own dipole and the other properties are unchecked.", "properties": {"barrier for holes": {"bar": "missed, with an error in a change of 0.63 eV, where 0.5 was allowed and predicting no change gives 1.03", "least_change_taken_as_resolved": "0.65 eV"}}, "failed": {"barrier for electrons": "an error in a change of 1.63 eV, against a bar of 0.50 and 1.60 for predicting no change"}}, "known_limit": "Against 12 measured cases on GaN and SiC, ten of this method's conduction edges were within about 0.8 eV, as often high as low. MgO's was about 3 eV too low, and that of an oxide of Al and Ti 1.5 eV too high. So a change in the barrier for electrons between insulators was no better than predicting none.", "caveats": ["By our own rule, a cell is partly crystallised if its cations' strongest Bragg peak is over half a perfect crystal's. Glassy ones have 0.15 to 0.4 of it, and some lie between.", "The hybrid's gaps of these glasses can miss those of real films by about 2 eV either way. Silica's is 9.9 eV against a measured 8.9 (Afanas'ev and Stesmans, 2000), and MgO's barriers on GaN are 2.3 eV for holes and 0.1 for electrons, against a measured 1.2 and 2.8 (Supardan and colleagues, 2019)."], "quench_ps": 13.8, "partly_crystallised": false, "strongest_bragg_peak_of_the_cations": 0.251, "barriers_ev": {"electrons": 0.811, "holes": 1.152}, "r2scan_gap_at_one_k_point_ev": 2.34, "largest_force_left_ev_angstrom": 0.07, "structure_from_learned_potential": {"lattice_angstrom": [[9.567, 5.524, 0.0], [-9.567, 5.524, 0.0], [0.0, 0.0, 48.78]], "sites_fractional": [["Ga", 0.9965, 0.4977, 0.5745], ["Ga", 0.1676, 0.8342, 0.575], ["Ga", 0.9979, 0.9993, 0.5723], ["Ga", 0.1654, 0.3315, 0.5754], ["Ga", 0.3305, 0.6659, 0.5761], ["Ga", 0.3326, 0.1648, 0.5755], ["Ga", 0.5023, 0.4994, 0.5756], ["Ga", 0.6653, 0.8314, 0.5755], ["Ga", 0.4989, 0.9967, 0.5762], ["Ga", 0.6623, 0.3266, 0.5717], ["Ga", 0.8357, 0.6678, 0.578], ["Ga", 0.8299, 0.1648, 0.5738], ["N", 0.1639, 0.6656, 0.5624], ["N", 0.334, 0.0002, 0.5624], ["N", 0.1678, 0.1677, 0.5622], ["N", 0.3344, 0.4994, 0.5634], ["N", 0.4961, 0.828, 0.5621], ["N", 0.4969, 0.3321, 0.5613], ["N", 0.669, 0.6653, 0.5633], ["N", 0.8313, 0.9994, 0.5614], ["N", 0.6632, 0.1608, 0.5604], ["N", 0.8306, 0.4997, 0.5628], ["N", 0.9986, 0.8306, 0.5617], ["N", 0.9992, 0.3314, 0.5618], ["Ga", 0.1668, 0.6669, 0.5221], ["Ga", 0.334, 0.0003, 0.5223], ["Ga", 0.1676, 0.1675, 0.5219], ["Ga", 0.3339, 0.5004, 0.5226], ["Ga", 0.4993, 0.8326, 0.5224], ["Ga", 0.499, 0.3333, 0.5216], ["Ga", 0.6676, 0.6666, 0.5227], ["Ga", 0.8325, 0.9998, 0.5216], ["Ga", 0.6658, 0.165, 0.5212], ["Ga", 0.8334, 0.5011, 0.5222], ["Ga", 0.9995, 0.8319, 0.522], ["Ga", 0.9999, 0.3329, 0.5218], ["N", 0.0, 0.5, 0.5088], ["N", 0.1667, 0.8333, 0.5088], ["N", 0.0, 0.0, 0.5088], ["N", 0.1667, 0.3333, 0.5088], ["N", 0.3333, 0.6667, 0.5088], ["N", 0.3333, 0.1667, 0.5088], ["N", 0.5, 0.5, 0.5088], ["N", 0.6667, 0.8333, 0.5088], ["N", 0.5, 0.0, 0.5088], ["N", 0.6667, 0.3333, 0.5088], ["N", 0.8333, 0.6667, 0.5088], ["N", 0.8333, 0.1667, 0.5088], ["Ga", 0.0, 0.5, 0.4687], ["Ga", 0.1667, 0.8333, 0.4687], ["Ga", 0.0, 0.0, 0.4687], ["Ga", 0.1667, 0.3333, 0.4687], ["Ga", 0.3333, 0.6667, 0.4687], ["Ga", 0.3333, 0.1667, 0.4687], ["Ga", 0.5, 0.5, 0.4687], ["Ga", 0.6667, 0.8333, 0.4687], ["Ga", 0.5, 0.0, 0.4687], ["Ga", 0.6667, 0.3333, 0.4687], ["Ga", 0.8333, 0.6667, 0.4687], ["Ga", 0.8333, 0.1667, 0.4687], ["N", 0.1667, 0.6667, 0.4556], ["N", 0.3333, 1.0, 0.4556], ["N", 0.1667, 0.1667, 0.4556], ["N", 0.3333, 0.5, 0.4556], ["N", 0.5, 0.8333, 0.4556], ["N", 0.5, 0.3333, 0.4556], ["N", 0.6667, 0.6667, 0.4556], ["N", 0.8333, 1.0, 0.4556], ["N", 0.6667, 0.1667, 0.4556], ["N", 0.8333, 0.5, 0.4556], ["N", 0.0, 0.8333, 0.4556], ["N", 1.0, 0.3333, 0.4556], ["Ga", 0.1667, 0.6667, 0.4155], ["Ga", 0.3333, 1.0, 0.4155], ["Ga", 0.1667, 0.1667, 0.4155], ["Ga", 0.3333, 0.5, 0.4155], ["Ga", 0.5, 0.8333, 0.4155], ["Ga", 0.5, 0.3333, 0.4155], ["Ga", 0.6667, 0.6667, 0.4155], ["Ga", 0.8333, 1.0, 0.4155], ["Ga", 0.6667, 0.1667, 0.4155], ["Ga", 0.8333, 0.5, 0.4155], ["Ga", 0.0, 0.8333, 0.4155], ["Ga", 1.0, 0.3333, 0.4155], ["N", 0.0, 0.5, 0.4023], ["N", 0.1667, 0.8333, 0.4023], ["N", 0.0, 0.0, 0.4023], ["N", 0.1667, 0.3333, 0.4023], ["N", 0.3333, 0.6667, 0.4023], ["N", 0.3333, 0.1667, 0.4023], ["N", 0.5, 0.5, 0.4023], ["N", 0.6667, 0.8333, 0.4023], ["N", 0.5, 0.0, 0.4023], ["N", 0.6667, 0.3333, 0.4023], ["N", 0.8333, 0.6667, 0.4023], ["N", 0.8333, 0.1667, 0.4023], ["Ga", 0.0, 0.5, 0.3622], ["Ga", 0.1667, 0.8333, 0.3622], ["Ga", 0.0, 0.0, 0.3622], ["Ga", 0.1667, 0.3333, 0.3622], ["Ga", 0.3333, 0.6667, 0.3622], ["Ga", 0.3333, 0.1667, 0.3622], ["Ga", 0.5, 0.5, 0.3622], ["Ga", 0.6667, 0.8333, 0.3622], ["Ga", 0.5, 0.0, 0.3622], ["Ga", 0.6667, 0.3333, 0.3622], ["Ga", 0.8333, 0.6667, 0.3622], ["Ga", 0.8333, 0.1667, 0.3622], ["N", 0.1667, 0.6667, 0.3491], ["N", 0.3333, 1.0, 0.3491], ["N", 0.1667, 0.1667, 0.3491], ["N", 0.3333, 0.5, 0.3491], ["N", 0.5, 0.8333, 0.3491], ["N", 0.5, 0.3333, 0.3491], ["N", 0.6667, 0.6667, 0.3491], ["N", 0.8333, 1.0, 0.3491], ["N", 0.6667, 0.1667, 0.3491], ["N", 0.8333, 0.5, 0.3491], ["N", 0.0, 0.8333, 0.3491], ["N", 1.0, 0.3333, 0.3491], ["H", 0.3333, 1.0, 0.3282], ["H", 0.1667, 0.1667, 0.3282], ["H", 0.3333, 0.5, 0.3282], ["H", 0.5, 0.8333, 0.3282], ["H", 0.6667, 0.6667, 0.3282], ["H", 0.6667, 0.1667, 0.3282], ["H", 0.8333, 0.5, 0.3282], ["H", 0.0, 0.8333, 0.3282], ["H", 1.0, 0.3333, 0.3282], ["Ga", 0.0008, 0.503, 0.0006], ["Ga", 0.1686, 0.8338, 0.0005], ["Ga", 0.0024, 0.0091, 0.9988], ["Ga", 0.1676, 0.3373, 0.0035], ["Ga", 0.3355, 0.6684, 0.0003], ["Ga", 0.331, 0.1642, 0.0], ["Ga", 0.4992, 0.5013, 0.0002], ["Ga", 0.6764, 0.8395, 0.9959], ["Ga", 0.502, 1.0, 0.0005], ["Ga", 0.6624, 0.3318, 0.0009], ["Ga", 0.8318, 0.6685, 0.0005], ["Ga", 0.8326, 0.1703, 0.0006], ["N", 0.169, 0.6683, 0.0137], ["N", 0.3344, 0.9996, 0.0131], ["N", 0.1685, 0.1683, 0.0139], ["N", 0.3358, 0.5042, 0.014], ["N", 0.5073, 0.8347, 0.0117], ["N", 0.4962, 0.3321, 0.0136], ["N", 0.6669, 0.6709, 0.0121], ["N", 0.8347, 0.0042, 0.0127], ["N", 0.6654, 0.1676, 0.0142], ["N", 0.8304, 0.5004, 0.013], ["N", 0.001, 0.8386, 0.0122], ["N", 0.9972, 0.3365, 0.014], ["Ga", 0.1673, 0.6669, 0.0534], ["Ga", 0.3338, 0.0002, 0.0532], ["Ga", 0.1668, 0.1659, 0.0535], ["Ga", 0.3344, 0.5011, 0.0536], ["Ga", 0.5022, 0.8337, 0.0523], ["Ga", 0.4993, 0.333, 0.0532], ["Ga", 0.6666, 0.668, 0.0525], ["Ga", 0.8331, 0.9999, 0.0526], ["Ga", 0.6665, 0.1668, 0.0535], ["Ga", 0.8327, 0.4999, 0.0531], ["Ga", 0.0003, 0.8346, 0.0527], ["Ga", 0.9988, 0.3336, 0.0537], ["N", 0.0, 0.5, 0.0664], ["N", 0.1667, 0.8333, 0.0664], ["N", 0.0, 0.0, 0.0664], ["N", 0.1667, 0.3333, 0.0664], ["N", 0.3333, 0.6667, 0.0664], ["N", 0.3333, 0.1667, 0.0664], ["N", 0.5, 0.5, 0.0664], ["N", 0.6667, 0.8333, 0.0664], ["N", 0.5, 0.0, 0.0664], ["N", 0.6667, 0.3333, 0.0664], ["N", 0.8333, 0.6667, 0.0664], ["N", 0.8333, 0.1667, 0.0664], ["Ga", 0.0, 0.5, 0.1065], ["Ga", 0.1667, 0.8333, 0.1065], ["Ga", 0.0, 0.0, 0.1065], ["Ga", 0.1667, 0.3333, 0.1065], ["Ga", 0.3333, 0.6667, 0.1065], ["Ga", 0.3333, 0.1667, 0.1065], ["Ga", 0.5, 0.5, 0.1065], ["Ga", 0.6667, 0.8333, 0.1065], ["Ga", 0.5, 0.0, 0.1065], ["Ga", 0.6667, 0.3333, 0.1065], ["Ga", 0.8333, 0.6667, 0.1065], ["Ga", 0.8333, 0.1667, 0.1065], ["N", 0.1667, 0.6667, 0.1196], ["N", 0.3333, 1.0, 0.1196], ["N", 0.1667, 0.1667, 0.1196], ["N", 0.3333, 0.5, 0.1196], ["N", 0.5, 0.8333, 0.1196], ["N", 0.5, 0.3333, 0.1196], ["N", 0.6667, 0.6667, 0.1196], ["N", 0.8333, 1.0, 0.1196], ["N", 0.6667, 0.1667, 0.1196], ["N", 0.8333, 0.5, 0.1196], ["N", 0.0, 0.8333, 0.1196], ["N", 1.0, 0.3333, 0.1196], ["Ga", 0.1667, 0.6667, 0.1597], ["Ga", 0.3333, 1.0, 0.1597], ["Ga", 0.1667, 0.1667, 0.1597], ["Ga", 0.3333, 0.5, 0.1597], ["Ga", 0.5, 0.8333, 0.1597], ["Ga", 0.5, 0.3333, 0.1597], ["Ga", 0.6667, 0.6667, 0.1597], ["Ga", 0.8333, 1.0, 0.1597], ["Ga", 0.6667, 0.1667, 0.1597], ["Ga", 0.8333, 0.5, 0.1597], ["Ga", 0.0, 0.8333, 0.1597], ["Ga", 1.0, 0.3333, 0.1597], ["N", 0.0, 0.5, 0.1728], ["N", 0.1667, 0.8333, 0.1728], ["N", 0.0, 0.0, 0.1728], ["N", 0.1667, 0.3333, 0.1728], ["N", 0.3333, 0.6667, 0.1728], ["N", 0.3333, 0.1667, 0.1728], ["N", 0.5, 0.5, 0.1728], ["N", 0.6667, 0.8333, 0.1728], ["N", 0.5, 0.0, 0.1728], ["N", 0.6667, 0.3333, 0.1728], ["N", 0.8333, 0.6667, 0.1728], ["N", 0.8333, 0.1667, 0.1728], ["Ga", 0.0, 0.5, 0.213], ["Ga", 0.1667, 0.8333, 0.213], ["Ga", 0.0, 0.0, 0.213], ["Ga", 0.1667, 0.3333, 0.213], ["Ga", 0.3333, 0.6667, 0.213], ["Ga", 0.3333, 0.1667, 0.213], ["Ga", 0.5, 0.5, 0.213], ["Ga", 0.6667, 0.8333, 0.213], ["Ga", 0.5, 0.0, 0.213], ["Ga", 0.6667, 0.3333, 0.213], ["Ga", 0.8333, 0.6667, 0.213], ["Ga", 0.8333, 0.1667, 0.213], ["N", 0.1667, 0.6667, 0.2261], ["N", 0.3333, 1.0, 0.2261], ["N", 0.1667, 0.1667, 0.2261], ["N", 0.3333, 0.5, 0.2261], ["N", 0.5, 0.8333, 0.2261], ["N", 0.5, 0.3333, 0.2261], ["N", 0.6667, 0.6667, 0.2261], ["N", 0.8333, 1.0, 0.2261], ["N", 0.6667, 0.1667, 0.2261], ["N", 0.8333, 0.5, 0.2261], ["N", 0.0, 0.8333, 0.2261], ["N", 1.0, 0.3333, 0.2261], ["H", 0.3333, 1.0, 0.247], ["H", 0.1667, 0.1667, 0.247], ["H", 0.3333, 0.5, 0.247], ["H", 0.5, 0.8333, 0.247], ["H", 0.6667, 0.6667, 0.247], ["H", 0.6667, 0.1667, 0.247], ["H", 0.8333, 0.5, 0.247], ["H", 0.0, 0.8333, 0.247], ["H", 1.0, 0.3333, 0.247], ["Nb", 0.0569, 0.3704, 0.6952], ["O", 0.1675, 0.5418, 0.9133], ["O", 0.6004, 0.1069, 0.8511], ["O", 0.3533, 0.1876, 0.6138], ["O", 0.7337, 0.8632, 0.9587], ["Nb", 0.0385, 0.8829, 0.632], ["Nb", 0.6311, 0.7199, 0.8832], ["O", 0.0015, 0.5451, 0.964], ["O", 0.6657, 0.4986, 0.8037], ["O", 0.1023, 0.3463, 0.8152], ["O", 0.7553, 0.3382, 0.9167], ["O", 0.6455, 0.0747, 0.9053], ["Zr", 0.2674, 0.987, 0.9301], ["O", 0.3173, 0.1457, 0.9613], ["O", 0.5232, 0.2301, 0.7938], ["O", 0.552, 0.9829, 0.7299], ["Zr", 0.6381, 0.1597, 0.8056], ["O", 0.0048, 0.686, 0.6632], ["O", 0.6368, 0.2884, 0.6091], ["O", 0.0083, 0.9962, 0.61], ["O", 0.8337, 0.3134, 0.8176], ["O", 0.7168, 0.5662, 0.6933], ["O", 0.5219, 0.4812, 0.6142], ["O", 0.7546, 0.9232, 0.8986], ["O", 0.5999, 0.2567, 0.7105], ["Nb", 0.5082, 0.3272, 0.6314], ["O", 0.2042, 0.4948, 0.6693], ["O", 0.3061, 0.2485, 0.7917], ["O", 0.1462, 0.3342, 0.967], ["O", 0.3068, 0.9519, 0.7611], ["O", 0.5716, 0.8626, 0.6734], ["Nb", 0.653, 0.1536, 0.9417], ["Zr", 0.6202, 0.2512, 0.8843], ["Nb", 0.144, 0.4822, 0.6321], ["O", 0.7366, 0.6959, 0.8521], ["Nb", 0.9907, 0.6819, 0.9432], ["O", 0.0607, 0.2049, 0.6948], ["Zr", 0.4739, 0.3262, 0.9411], ["O", 0.957, 0.5936, 0.9087], ["O", 0.035, 0.8657, 0.9262], ["Nb", 0.9605, 0.3077, 0.8403], ["O", 0.5046, 0.9764, 0.6128], ["Nb", 0.7906, 0.2982, 0.6363], ["O", 0.8646, 0.1038, 0.8464], ["O", 0.3284, 0.698, 0.7559], ["Nb", 0.3108, 0.2528, 0.8825], ["O", 0.4813, 0.6965, 0.9086], ["O", 0.8442, 0.6808, 0.9619], ["Nb", 0.6148, 0.5138, 0.8412], ["Nb", 0.5558, 0.41, 0.7058], ["Nb", 0.6459, 0.8963, 0.7074], ["O", 0.4761, 0.1412, 0.9214], ["Nb", 0.8606, 0.8891, 0.9298], ["O", 0.855, 0.0534, 0.6548], ["Nb", 0.4242, 0.8948, 0.761], ["O", 0.5047, 0.3516, 0.8999], ["O", 0.8717, 0.6916, 0.6163], ["O", 0.4728, 0.3253, 0.6692], ["O", 0.8206, 0.8935, 0.7063], ["Nb", 0.0856, 0.2195, 0.9366], ["O", 0.3429, 0.6744, 0.9628], ["Nb", 0.9615, 0.4262, 0.8997], ["O", 0.6249, 0.2991, 0.9634], ["Nb", 0.7081, 0.0283, 0.8705], ["O", 0.9815, 0.4703, 0.6125], ["Zr", 0.6447, 0.9686, 0.6354], ["O", 0.8016, 0.1754, 0.9632], ["O", 0.8267, 0.2719, 0.875], ["O", 0.7487, 0.7085, 0.9107], ["O", 0.7271, 0.2098, 0.7641], ["O", 0.4225, 0.4643, 0.7099], ["O", 0.9915, 0.0613, 0.9125], ["O", 0.7298, 0.436, 0.6476], ["O", 0.308, 0.8419, 0.9159], ["O", 0.1657, 0.8546, 0.6128], ["O", 0.104, 0.0035, 0.6637], ["O", 0.2818, 0.6338, 0.6136], ["O", 0.2704, 0.2978, 0.9216], ["O", 0.6888, 0.4148, 0.8584], ["O", 0.179, 0.465, 0.7239], ["O", 0.1568, 0.3441, 0.614], ["O", 0.6698, 0.16, 0.6573], ["O", 0.6724, 0.8431, 0.6123], ["Nb", 0.3288, 0.6892, 0.9256], ["O", 0.5479, 0.731, 0.7277], ["O", 0.1691, 0.8278, 0.9623], ["Nb", 0.3688, 0.5667, 0.7371], ["O", 0.248, 0.0713, 0.8928], ["O", 0.5385, 0.9619, 0.7928], ["O", 0.9816, 0.2928, 0.9204], ["O", 0.0059, 0.0457, 0.9615], ["O", 0.5123, 0.0067, 0.9625], ["Nb", 0.7255, 0.2124, 0.7269], ["Nb", 0.4981, 0.3846, 0.7828], ["O", 0.9023, 0.3662, 0.7145], ["O", 0.8016, 0.1667, 0.6116], ["O", 0.4072, 0.2772, 0.8491], ["Nb", 0.9473, 0.0139, 0.6791], ["O", 0.0501, 0.4687, 0.8642], ["O", 0.7829, 0.0983, 0.7085], ["O", 0.4517, 0.4888, 0.8161], ["O", 0.5962, 0.8474, 0.8585], ["O", 0.1741, 0.2725, 0.8636], ["O", 0.5658, 0.407, 0.7462], ["Nb", 0.8276, 0.6308, 0.6584], ["O", 0.3945, 0.4832, 0.7654], ["Zr", 0.269, 0.3262, 0.8239], ["O", 0.4945, 0.539, 0.8693], ["O", 0.8547, 0.8149, 0.658], ["O", 0.4973, 0.4802, 0.9633], ["O", 0.9558, 0.3644, 0.6591]]}, "structure_after_r2scan": {"lattice_angstrom": [[9.567, 5.524, 0.0], [-9.567, 5.524, 0.0], [0.0, 0.0, 48.78]], "sites_fractional": [["Ga", 0.9986, 0.4991, 0.5747], ["Ga", 0.1694, 0.8355, 0.5748], ["Ga", 0.9998, 0.0005, 0.5727], ["Ga", 0.1671, 0.3331, 0.5756], ["Ga", 0.3321, 0.667, 0.5759], ["Ga", 0.3353, 0.1667, 0.5757], ["Ga", 0.5045, 0.5009, 0.5753], ["Ga", 0.667, 0.833, 0.5756], ["Ga", 0.5009, 0.9979, 0.5763], ["Ga", 0.6646, 0.3279, 0.572], ["Ga", 0.8381, 0.6697, 0.5778], ["Ga", 0.8316, 0.1666, 0.5741], ["N", 0.1655, 0.6667, 0.5623], ["N", 0.3362, 0.0019, 0.5624], ["N", 0.17, 0.1692, 0.5624], ["N", 0.3361, 0.5003, 0.5633], ["N", 0.498, 0.8294, 0.5622], ["N", 0.4992, 0.3334, 0.5613], ["N", 0.6712, 0.6672, 0.5632], ["N", 0.8334, 0.0011, 0.5616], ["N", 0.665, 0.1623, 0.5605], ["N", 0.8326, 0.5011, 0.5627], ["N", 0.0006, 0.8324, 0.5616], ["N", 0.001, 0.3329, 0.5619], ["Ga", 0.1668, 0.667, 0.5222], ["Ga", 0.3344, 0.0006, 0.5223], ["Ga", 0.1679, 0.1677, 0.5221], ["Ga", 0.334, 0.5004, 0.5226], ["Ga", 0.4996, 0.8329, 0.5224], ["Ga", 0.4992, 0.3333, 0.5217], ["Ga", 0.6679, 0.667, 0.5227], ["Ga", 0.8328, 0.0001, 0.5218], ["Ga", 0.6659, 0.1651, 0.5213], ["Ga", 0.8337, 0.5013, 0.5223], ["Ga", 0.9997, 0.8322, 0.522], ["Ga", 0.0001, 0.3331, 0.522], ["N", 0.0, 0.5, 0.5088], ["N", 0.1667, 0.8333, 0.5088], ["N", 0.0, 0.0, 0.5088], ["N", 0.1667, 0.3333, 0.5088], ["N", 0.3333, 0.6667, 0.5088], ["N", 0.3333, 0.1667, 0.5088], ["N", 0.5, 0.5, 0.5088], ["N", 0.6667, 0.8333, 0.5088], ["N", 0.5, 0.0, 0.5088], ["N", 0.6667, 0.3333, 0.5088], ["N", 0.8333, 0.6667, 0.5088], ["N", 0.8333, 0.1667, 0.5088], ["Ga", 0.0, 0.5, 0.4687], ["Ga", 0.1667, 0.8333, 0.4687], ["Ga", 0.0, 0.0, 0.4687], ["Ga", 0.1667, 0.3333, 0.4687], ["Ga", 0.3333, 0.6667, 0.4687], ["Ga", 0.3333, 0.1667, 0.4687], ["Ga", 0.5, 0.5, 0.4687], ["Ga", 0.6667, 0.8333, 0.4687], ["Ga", 0.5, 0.0, 0.4687], ["Ga", 0.6667, 0.3333, 0.4687], ["Ga", 0.8333, 0.6667, 0.4687], ["Ga", 0.8333, 0.1667, 0.4687], ["N", 0.1667, 0.6667, 0.4556], ["N", 0.3333, 1.0, 0.4556], ["N", 0.1667, 0.1667, 0.4556], ["N", 0.3333, 0.5, 0.4556], ["N", 0.5, 0.8333, 0.4556], ["N", 0.5, 0.3333, 0.4556], ["N", 0.6667, 0.6667, 0.4556], ["N", 0.8333, 1.0, 0.4556], ["N", 0.6667, 0.1667, 0.4556], ["N", 0.8333, 0.5, 0.4556], ["N", 0.0, 0.8333, 0.4556], ["N", 1.0, 0.3333, 0.4556], ["Ga", 0.1667, 0.6667, 0.4155], ["Ga", 0.3333, 1.0, 0.4155], ["Ga", 0.1667, 0.1667, 0.4155], ["Ga", 0.3333, 0.5, 0.4155], ["Ga", 0.5, 0.8333, 0.4155], ["Ga", 0.5, 0.3333, 0.4155], ["Ga", 0.6667, 0.6667, 0.4155], ["Ga", 0.8333, 1.0, 0.4155], ["Ga", 0.6667, 0.1667, 0.4155], ["Ga", 0.8333, 0.5, 0.4155], ["Ga", 0.0, 0.8333, 0.4155], ["Ga", 1.0, 0.3333, 0.4155], ["N", 0.0, 0.5, 0.4023], ["N", 0.1667, 0.8333, 0.4023], ["N", 0.0, 0.0, 0.4023], ["N", 0.1667, 0.3333, 0.4023], ["N", 0.3333, 0.6667, 0.4023], ["N", 0.3333, 0.1667, 0.4023], ["N", 0.5, 0.5, 0.4023], ["N", 0.6667, 0.8333, 0.4023], ["N", 0.5, 0.0, 0.4023], ["N", 0.6667, 0.3333, 0.4023], ["N", 0.8333, 0.6667, 0.4023], ["N", 0.8333, 0.1667, 0.4023], ["Ga", 0.0, 0.5, 0.3622], ["Ga", 0.1667, 0.8333, 0.3622], ["Ga", 0.0, 0.0, 0.3622], ["Ga", 0.1667, 0.3333, 0.3622], ["Ga", 0.3333, 0.6667, 0.3622], ["Ga", 0.3333, 0.1667, 0.3622], ["Ga", 0.5, 0.5, 0.3622], ["Ga", 0.6667, 0.8333, 0.3622], ["Ga", 0.5, 0.0, 0.3622], ["Ga", 0.6667, 0.3333, 0.3622], ["Ga", 0.8333, 0.6667, 0.3622], ["Ga", 0.8333, 0.1667, 0.3622], ["N", 0.1667, 0.6667, 0.3491], ["N", 0.3333, 1.0, 0.3491], ["N", 0.1667, 0.1667, 0.3491], ["N", 0.3333, 0.5, 0.3491], ["N", 0.5, 0.8333, 0.3491], ["N", 0.5, 0.3333, 0.3491], ["N", 0.6667, 0.6667, 0.3491], ["N", 0.8333, 1.0, 0.3491], ["N", 0.6667, 0.1667, 0.3491], ["N", 0.8333, 0.5, 0.3491], ["N", 0.0, 0.8333, 0.3491], ["N", 1.0, 0.3333, 0.3491], ["H", 0.3333, 1.0, 0.3282], ["H", 0.1667, 0.1667, 0.3282], ["H", 0.3333, 0.5, 0.3282], ["H", 0.5, 0.8333, 0.3282], ["H", 0.6667, 0.6667, 0.3282], ["H", 0.6667, 0.1667, 0.3282], ["H", 0.8333, 0.5, 0.3282], ["H", 0.0, 0.8333, 0.3282], ["H", 1.0, 0.3333, 0.3282], ["Ga", 0.0006, 0.5009, 0.0007], ["Ga", 0.1666, 0.8308, 0.0011], ["Ga", 0.0009, 0.0084, 0.9991], ["Ga", 0.1671, 0.3361, 0.003], ["Ga", 0.3353, 0.6671, 0.0003], ["Ga", 0.3308, 0.1639, 0.9999], ["Ga", 0.4976, 0.4988, 0.9992], ["Ga", 0.6761, 0.8369, 0.9964], ["Ga", 0.4993, 0.9989, 0.9995], ["Ga", 0.661, 0.3309, 0.0002], ["Ga", 0.8298, 0.6642, 0.0006], ["Ga", 0.8295, 0.1671, 0.0009], ["N", 0.1686, 0.6661, 0.0139], ["N", 0.3326, 0.9983, 0.013], ["N", 0.168, 0.1674, 0.0137], ["N", 0.3355, 0.5025, 0.0138], ["N", 0.5069, 0.835, 0.0114], ["N", 0.4959, 0.3314, 0.0133], ["N", 0.6649, 0.6673, 0.0121], ["N", 0.8336, 0.0026, 0.013], ["N", 0.6626, 0.1661, 0.0138], ["N", 0.83, 0.4973, 0.0131], ["N", 0.9988, 0.8364, 0.0119], ["N", 0.9961, 0.3334, 0.0137], ["Ga", 0.1673, 0.6665, 0.0535], ["Ga", 0.3338, 0.0002, 0.0531], ["Ga", 0.1669, 0.1661, 0.0534], ["Ga", 0.3345, 0.5009, 0.0534], ["Ga", 0.5021, 0.834, 0.0522], ["Ga", 0.4993, 0.3331, 0.053], ["Ga", 0.6659, 0.6671, 0.0525], ["Ga", 0.8329, 0.9998, 0.0528], ["Ga", 0.6658, 0.1667, 0.0533], ["Ga", 0.8325, 0.4992, 0.0531], ["Ga", 0.9998, 0.8343, 0.0526], ["Ga", 0.9988, 0.3333, 0.0535], ["N", 0.0, 0.5, 0.0664], ["N", 0.1667, 0.8333, 0.0664], ["N", 0.0, 0.0, 0.0664], ["N", 0.1667, 0.3333, 0.0664], ["N", 0.3333, 0.6667, 0.0664], ["N", 0.3333, 0.1667, 0.0664], ["N", 0.5, 0.5, 0.0664], ["N", 0.6667, 0.8333, 0.0664], ["N", 0.5, 0.0, 0.0664], ["N", 0.6667, 0.3333, 0.0664], ["N", 0.8333, 0.6667, 0.0664], ["N", 0.8333, 0.1667, 0.0664], ["Ga", 0.0, 0.5, 0.1065], ["Ga", 0.1667, 0.8333, 0.1065], ["Ga", 0.0, 0.0, 0.1065], ["Ga", 0.1667, 0.3333, 0.1065], ["Ga", 0.3333, 0.6667, 0.1065], ["Ga", 0.3333, 0.1667, 0.1065], ["Ga", 0.5, 0.5, 0.1065], ["Ga", 0.6667, 0.8333, 0.1065], ["Ga", 0.5, 0.0, 0.1065], ["Ga", 0.6667, 0.3333, 0.1065], ["Ga", 0.8333, 0.6667, 0.1065], ["Ga", 0.8333, 0.1667, 0.1065], ["N", 0.1667, 0.6667, 0.1196], ["N", 0.3333, 1.0, 0.1196], ["N", 0.1667, 0.1667, 0.1196], ["N", 0.3333, 0.5, 0.1196], ["N", 0.5, 0.8333, 0.1196], ["N", 0.5, 0.3333, 0.1196], ["N", 0.6667, 0.6667, 0.1196], ["N", 0.8333, 1.0, 0.1196], ["N", 0.6667, 0.1667, 0.1196], ["N", 0.8333, 0.5, 0.1196], ["N", 0.0, 0.8333, 0.1196], ["N", 1.0, 0.3333, 0.1196], ["Ga", 0.1667, 0.6667, 0.1597], ["Ga", 0.3333, 1.0, 0.1597], ["Ga", 0.1667, 0.1667, 0.1597], ["Ga", 0.3333, 0.5, 0.1597], ["Ga", 0.5, 0.8333, 0.1597], ["Ga", 0.5, 0.3333, 0.1597], ["Ga", 0.6667, 0.6667, 0.1597], ["Ga", 0.8333, 1.0, 0.1597], ["Ga", 0.6667, 0.1667, 0.1597], ["Ga", 0.8333, 0.5, 0.1597], ["Ga", 0.0, 0.8333, 0.1597], ["Ga", 1.0, 0.3333, 0.1597], ["N", 0.0, 0.5, 0.1728], ["N", 0.1667, 0.8333, 0.1728], ["N", 0.0, 0.0, 0.1728], ["N", 0.1667, 0.3333, 0.1728], ["N", 0.3333, 0.6667, 0.1728], ["N", 0.3333, 0.1667, 0.1728], ["N", 0.5, 0.5, 0.1728], ["N", 0.6667, 0.8333, 0.1728], ["N", 0.5, 0.0, 0.1728], ["N", 0.6667, 0.3333, 0.1728], ["N", 0.8333, 0.6667, 0.1728], ["N", 0.8333, 0.1667, 0.1728], ["Ga", 0.0, 0.5, 0.213], ["Ga", 0.1667, 0.8333, 0.213], ["Ga", 0.0, 0.0, 0.213], ["Ga", 0.1667, 0.3333, 0.213], ["Ga", 0.3333, 0.6667, 0.213], ["Ga", 0.3333, 0.1667, 0.213], ["Ga", 0.5, 0.5, 0.213], ["Ga", 0.6667, 0.8333, 0.213], ["Ga", 0.5, 0.0, 0.213], ["Ga", 0.6667, 0.3333, 0.213], ["Ga", 0.8333, 0.6667, 0.213], ["Ga", 0.8333, 0.1667, 0.213], ["N", 0.1667, 0.6667, 0.2261], ["N", 0.3333, 1.0, 0.2261], ["N", 0.1667, 0.1667, 0.2261], ["N", 0.3333, 0.5, 0.2261], ["N", 0.5, 0.8333, 0.2261], ["N", 0.5, 0.3333, 0.2261], ["N", 0.6667, 0.6667, 0.2261], ["N", 0.8333, 1.0, 0.2261], ["N", 0.6667, 0.1667, 0.2261], ["N", 0.8333, 0.5, 0.2261], ["N", 0.0, 0.8333, 0.2261], ["N", 1.0, 0.3333, 0.2261], ["H", 0.3333, 1.0, 0.247], ["H", 0.1667, 0.1667, 0.247], ["H", 0.3333, 0.5, 0.247], ["H", 0.5, 0.8333, 0.247], ["H", 0.6667, 0.6667, 0.247], ["H", 0.6667, 0.1667, 0.247], ["H", 0.8333, 0.5, 0.247], ["H", 0.0, 0.8333, 0.247], ["H", 1.0, 0.3333, 0.247], ["Nb", 0.0746, 0.3833, 0.6961], ["O", 0.1695, 0.5222, 0.9137], ["O", 0.6105, 0.1078, 0.85], ["O", 0.3611, 0.1938, 0.6138], ["O", 0.7391, 0.8542, 0.9599], ["Nb", 0.0488, 0.8895, 0.6324], ["Nb", 0.6428, 0.7246, 0.8835], ["O", 0.0055, 0.5349, 0.9636], ["O", 0.6747, 0.5555, 0.8008], ["O", 0.1109, 0.3064, 0.8135], ["O", 0.7481, 0.3385, 0.9151], ["O", 0.6436, 0.0767, 0.9048], ["Zr", 0.2796, 0.9744, 0.9331], ["O", 0.3189, 0.1452, 0.9612], ["O", 0.5672, 0.2771, 0.7989], ["O", 0.5653, 0.0099, 0.728], ["Zr", 0.6593, 0.1738, 0.8069], ["O", 0.0147, 0.6952, 0.6614], ["O", 0.6465, 0.2991, 0.6094], ["O", 0.0137, 0.9992, 0.6102], ["O", 0.8608, 0.2915, 0.818], ["O", 0.7302, 0.5841, 0.6925], ["O", 0.528, 0.4858, 0.6137], ["O", 0.7556, 0.9256, 0.901], ["O", 0.6233, 0.2842, 0.7085], ["Nb", 0.5152, 0.3343, 0.6315], ["O", 0.2137, 0.5081, 0.6694], ["O", 0.3265, 0.2506, 0.7833], ["O", 0.1529, 0.3363, 0.9663], ["O", 0.3295, 0.9823, 0.7611], ["O", 0.5792, 0.8722, 0.6737], ["Nb", 0.6515, 0.1591, 0.9413], ["Zr", 0.6199, 0.2486, 0.8823], ["Nb", 0.1497, 0.4872, 0.6322], ["O", 0.7608, 0.7133, 0.8535], ["Nb", 0.9855, 0.6686, 0.9437], ["O", 0.0725, 0.2148, 0.6939], ["Zr", 0.4636, 0.3205, 0.9387], ["O", 0.9658, 0.5875, 0.9083], ["O", 0.0287, 0.8563, 0.9305], ["Nb", 0.9904, 0.2896, 0.8417], ["O", 0.5107, 0.9819, 0.613], ["Nb", 0.8001, 0.3045, 0.6371], ["O", 0.8802, 0.0918, 0.8511], ["O", 0.3314, 0.7187, 0.755], ["Nb", 0.2833, 0.206, 0.882], ["O", 0.4861, 0.6865, 0.9085], ["O", 0.8331, 0.6496, 0.9625], ["Nb", 0.6372, 0.5364, 0.8394], ["Nb", 0.5684, 0.4303, 0.7047], ["Nb", 0.6601, 0.9156, 0.7074], ["O", 0.4769, 0.142, 0.9206], ["Nb", 0.8666, 0.8903, 0.9305], ["O", 0.8628, 0.0601, 0.6549], ["Nb", 0.4408, 0.9175, 0.7594], ["O", 0.4789, 0.327, 0.8947], ["O", 0.8757, 0.6957, 0.6158], ["O", 0.4779, 0.3432, 0.6691], ["O", 0.8301, 0.9037, 0.7058], ["Nb", 0.0845, 0.2181, 0.9366], ["O", 0.3486, 0.6683, 0.9629], ["Nb", 0.9667, 0.4191, 0.899], ["O", 0.6235, 0.3009, 0.9624], ["Nb", 0.7153, 0.0296, 0.872], ["O", 0.987, 0.4753, 0.6127], ["Zr", 0.6505, 0.9735, 0.6356], ["O", 0.7893, 0.1646, 0.9637], ["O", 0.8319, 0.2709, 0.8742], ["O", 0.7595, 0.7109, 0.9111], ["O", 0.7351, 0.2283, 0.7634], ["O", 0.4506, 0.5017, 0.7115], ["O", 0.0004, 0.0596, 0.912], ["O", 0.7358, 0.4399, 0.6486], ["O", 0.3097, 0.8253, 0.9164], ["O", 0.1723, 0.8588, 0.6124], ["O", 0.115, 0.0121, 0.6634], ["O", 0.2867, 0.6376, 0.6132], ["O", 0.2649, 0.2867, 0.9204], ["O", 0.6799, 0.4072, 0.8542], ["O", 0.1993, 0.4722, 0.7248], ["O", 0.1607, 0.3479, 0.6141], ["O", 0.676, 0.1649, 0.6576], ["O", 0.6761, 0.8467, 0.6124], ["Nb", 0.331, 0.6733, 0.9257], ["O", 0.5611, 0.7636, 0.7309], ["O", 0.1682, 0.8149, 0.9632], ["Nb", 0.3855, 0.5912, 0.7397], ["O", 0.2277, 0.0348, 0.8977], ["O", 0.5531, 0.9802, 0.7912], ["O", 0.9652, 0.2786, 0.9212], ["O", 0.0045, 0.0511, 0.9618], ["O", 0.4962, 0.0091, 0.9613], ["Nb", 0.7376, 0.2297, 0.7265], ["Nb", 0.5153, 0.4007, 0.7816], ["O", 0.9208, 0.3799, 0.7147], ["O", 0.807, 0.1722, 0.6118], ["O", 0.348, 0.1797, 0.8483], ["Nb", 0.9582, 0.0235, 0.679], ["O", 0.0675, 0.4526, 0.8646], ["O", 0.7987, 0.1133, 0.7089], ["O", 0.4429, 0.4382, 0.821], ["O", 0.6049, 0.8498, 0.8591], ["O", 0.1657, 0.2541, 0.8624], ["O", 0.5773, 0.4186, 0.7453], ["Nb", 0.8363, 0.6385, 0.6573], ["O", 0.4236, 0.5212, 0.7688], ["Zr", 0.2662, 0.2652, 0.8209], ["O", 0.5171, 0.5489, 0.8675], ["O", 0.8664, 0.824, 0.6578], ["O", 0.4895, 0.4702, 0.9623], ["O", 0.9652, 0.3682, 0.6593]]}, "definitions": "The barrier for holes is the channel's valence edge less the insulator's, and that for electrons is the insulator's conduction edge less the channel's. By our own rule, the glass's valence edge passes over one filled level for every 20 anions, which in oxides usually puts it 0.2 to 0.7 eV under the highest, and with nitrogen can put it further. Its conduction edge passes over up to as many empty levels that are spread over fewer than ten atoms.", "run_times": ["r²SCAN and HSE06 on the channel's crystal (4 atoms): 11 s on 16 vCPUs (Intel Xeon).", "melt, quench and vibrations of the glass with PET-MAD, 6 runs (102 atoms): 2,192 to 2,818 s each on 4 vCPUs (AMD EPYC).", "r²SCAN relaxation of the glass in the DFT code, 6 runs (102 atoms): 332 to 921 s each on 16 vCPUs (AMD EPYC, Intel Xeon).", "levels of the glass in the DFT code, once with HSE06 and twice with dielectric-dependent PBE0, 6 runs (102 atoms): 300 to 539 s each on 16 vCPUs (AMD EPYC).", "melt and quench of the insulator on the channel with PET-MAD, 10 runs (279 atoms): 757 to 2,147 s each on 16 vCPUs (AMD EPYC, Intel Xeon).", "r²SCAN relaxation of the stack in the DFT code, 10 runs (369 atoms): 416 to 906 s each on 16 vCPUs (AMD EPYC, Intel Xeon)."]}